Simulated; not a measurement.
{"formula": "Ti2PdPt", "space_group": "Cmmm", "property": "magnetic ground state among collinear orders", "method": {"name": "r²SCAN", "program": "dft", "known_error": "On metals with no moment on V to Ni or in an f shell in our tests, it told rightly whether a magnet has a net moment or is an antiferromagnet in 4 of 7, gave moments to 7 of 18 that have no magnetic order, and made weak magnets' moments several times too large. Its competing phases and elements may have used any of our builds. Put on one zero, their energies agreed within 0.13 meV per atom in nine of ten, but about one magnetic run in fifty ended in another state."}, "notes": ["The moments are spins alone, and a site's is that within a sphere whose radius is about 0.4 of its atom's shortest bond.", "The values with spin–orbit coupling rest on a further run, with no atom moved and the spins started along c. All the others leave it out.", "r²SCAN can give a metal moments that are too large, or that the real one lacks, and can choose the wrong order."], "caution": "Some of these results are doubtful; see the notes after them.", "values": {"magnetic_order": "antiferromagnetic", "kind_of_order_is_decided_in_this_method": true, "net_moment_μB_per_formula_unit": 0.0, "site_moments_μB": {"Ti": [0.63, -0.63]}, "with_spin_orbit": {"sizes_of_spin_moments_μB": {"Ti": 0.64}}, "without_it_on_the_same_k_points": {"sizes_of_spin_moments_μB": {"Ti": 0.64}}, "list_of_orders": [{"order": "the ground state's order (spins opposed in none of the Ti–Ti pairs at 2.82 Å and all at 3.86 Å)", "energy_meV_per_magnetic_atom": -8.2}, {"order": "spins opposed in none of the Ti–Ti pairs at 2.82 Å and half at 3.86 Å", "energy_meV_per_magnetic_atom": -5.0}, {"order": "parallel spins", "energy_meV_per_magnetic_atom": 0}, {"order": "spins opposed in half of the Ti–Ti pairs at 2.82 Å and none at 3.86 Å (0.4 μB on Ti)", "energy_meV_per_magnetic_atom": 29}]}, "structure": {"cell": {"a": 5.658, "b": 7.695, "c": 2.829}, "sites": [["Ti", "4e", 0.25, 0.25, 0], ["Pd", "2c", 0.5, 0, 0.5], ["Pt", "2d", 0, 0, 0.5]], "relaxed_in": "r²SCAN", "starting_structure": "a calculated one from the Alexandria database"}, "ground_state": {"method": "r²SCAN", "program": "dft", "energy_above_hull_meV_per_atom": 24}, "notes_on_the_results": {"notes": ["By their coarse meshes of k-points, the list's energies can be several meV off.", "Spins are parallel out to 2.83 Å, and opposed in all of the Ti–Ti pairs at 3.85 Å and in none at 4.00 Å. The spins form alternating (010) layers, 3.8 Å apart.", "This is the lowest state found from 11 collinear starts. The list's distances and energies, per Ti, are from rougher runs with fewer k-points, on the structure relaxed from parallel spins. With the two compared states relaxed and with the full k-points, this state lies 9.8 meV per Ti below parallel spins. The list leaves out further states, from +34 up."]}}